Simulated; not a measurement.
{"formula": "LiEuGe2", "space_group": "Pnma", "property": "electric field gradients and quadrupole couplings", "method": {"name": "r²SCAN", "program": "dft", "known_error": "In our tests on 74 crystals, none a known magnet or with a U, 83 quadrupole couplings lay typically 10% from the measured ones, but small ones can be far off, and in four salts with nearly degenerate d orbitals Fe's Mössbauer splittings were mostly 1.6 to 3 times too large."}, "notes": ["The gradients are for atoms at rest. Vzz is the tensor's principal value of largest size. A coupling is the size of eQVzz/h, for the isotope's tabulated quadrupole moment Q (Stone, IAEA, INDC(NDS)-0833, 2021). A site's number counts its element's sites in the structure's order.", "Spin–orbit coupling is left out, which can move the gradients at and beside Eu. In our tests it moved some heavy elements' by next to nothing, and Bi's in Bi₂Se₃ by over half.", "We haven't compared a gradient at Eu with measurement, so the known error doesn't cover it.", "The gradients are those of the magnetic state, whose order, uneven filling of the orbitals or slight distortion can give a site a gradient or an asymmetry that the structure's symmetry forbids. Where it makes a site's atoms differ, the largest is given. An NQR line leaves out the hyperfine field of that order, which would split it.", "The remaining notes are on the crystal's structure and ground state.", "r²SCAN puts Eu's filled 4f levels too high, which narrows the gap of a compound of divalent Eu or closes it, and its volume can be 5% too small.", "A non-collinear magnetic order, of which none was calculated, may be lower.", "r²SCAN can choose the wrong magnetic order in a metal."], "caution": "Some of these results are doubtful; see the notes after them.", "values": {"sites": {"Li": {"Vzz_1e21_V_per_m2": -0.05, "asymmetry": 0.64, "Vzz_axis": "towards a neighbouring Ge", "isotope": "7Li", "quadrupole_coupling_size_MHz": 0.05, "highest_NQR_line_MHz": 0.027}, "Eu": {"Vzz_1e21_V_per_m2": 8.35, "asymmetry": 0.89, "isotope": "151Eu", "quadrupole_coupling_size_MHz": 182, "highest_NQR_line_MHz": 49.1}, "Ge1": {"Vzz_1e21_V_per_m2": -4.96, "asymmetry": 0.8, "isotope": "73Ge", "quadrupole_coupling_size_MHz": 23.5, "highest_NQR_line_MHz": 3.71}, "Ge2": {"Vzz_1e21_V_per_m2": -5.37, "asymmetry": 0.9, "isotope": "73Ge", "quadrupole_coupling_size_MHz": 25.4, "highest_NQR_line_MHz": 3.95}}}, "structure": {"cell": {"a": 8.027, "b": 3.959, "c": 10.832}, "sites": [["Li", "4c", 0.0059, 0.25, 0.1103], ["Eu", "4c", 0.3659, 0.25, 0.8657], ["Ge", "4c", 0.2736, 0.25, 0.5661], ["Ge", "4c", 0.3376, 0.25, 0.1794]], "relaxed_in": "r²SCAN", "starting_structure": "a measured one from the Crystallography Open Database"}, "ground_state": {"method": "r²SCAN", "program": "dft", "energy_above_hull_meV_per_atom": 0, "magnetic_order": "antiferromagnetic"}, "notes_on_the_results": {"notes": ["At Eu, Ge1 and Ge2, a coarser mesh of k-points may change the gradient by up to a quarter, or by 0.04 × 10²¹ V/m² where it is small.", "Where the asymmetry is near 1, Vzz's sign and axis say little."]}, "run_times": {"this_property": ["r²SCAN single point with electric field gradients, 2 runs (32 atoms, spin-polarised): 2.0 min (150 k-points) and 2.3 min (90 k-points) on 16 vCPUs (AMD EPYC)."]}}